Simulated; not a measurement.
{"formula": "La2IrCu3Sn4", "space_group": "P-4m2", "property": "plasma frequency and Fermi velocity", "method": {"name": "r²SCAN", "program": "The DFT code and BoltzTraP2 26.3.1", "known_error": "In our tests on 28 metals, its plasma frequencies missed the measured ones by 13% in the median and were mostly too high, most of all in the magnets Fe and FeSn, at 1.7 and 2.6 times the measured."}, "notes": ["BoltzTraP2 interpolated the bands from 3969 irreducible k-points. The sums over the Fermi surface are at 300 K, without spin–orbit coupling. The plasma frequency is Drude's, unscreened. All electrons are taken to have one mean free path λ, which isn't calculated. Correlations that make electrons heavier are left out."], "structure": {"cell": {"a": 4.525, "c": 10.586}, "sites": [["La", "2g", 0, 0.5, 0.2381], ["Ir", "1a", 0, 0, 0], ["Cu", "1b", 0.5, 0.5, 0], ["Cu", "2g", 0, 0.5, 0.6316], ["Sn", "1c", 0.5, 0.5, 0.5], ["Sn", "1d", 0, 0, 0.5], ["Sn", "2g", 0, 0.5, 0.8724]], "relaxed_in": "r²SCAN", "starting_structure": "a calculated one from the Alexandria database"}, "values": {"plasma_frequency_eV": 4.05, "rms_fermi_velocity_1e5_m_per_s": 5.35, "resistivity_times_mean_free_path_1e-16_ohm_m2": 17.2, "lowest_plasma_frequency_eV": 3.27, "highest_plasma_frequency_eV": 4.39, "resistivity_times_mean_free_path_along_best_axis_1e-16_ohm_m2": 14.9, "resistivity_times_mean_free_path_along_worst_axis_1e-16_ohm_m2": 24.6}, "ground_state": {"method": "r²SCAN", "program": "dft", "energy_above_hull_meV_per_atom": 54, "magnetic_order": "none"}, "notes_on_the_results": {"notes": ["The plasma frequency is 4.39 eV in the ab plane and 3.27 along c, with a root mean square of 4.05. On their own k-mesh, these sums have 0.48 states per eV and atom at the Fermi level.", "The resistivity times λ is 14.9 × 10⁻¹⁶ Ω m² in the ab plane and 24.6 along c, with a harmonic mean of 17.2."]}, "run_times": {"this_property": ["r²SCAN single point with band energies (10 atoms, 196 k-points, bands at 42 k-points): 26 s on 4 vCPUs (AMD EPYC).", "r²SCAN single point with band energies, 14 runs (10 atoms, 196 k-points): from 16 s (bands at 105 k-points) to 57 s (bands at 992 k-points) on 16 vCPUs, summing to 8.8 min.", "BoltzTraP2, band interpolation and Boltzmann transport, 5 runs (10 atoms, 5 bands): from 5 s (42 irreducible k-points) to 25 s (1,507 irreducible k-points) on 4 vCPUs (AMD EPYC), summing to 47 s.", "BoltzTraP2, band interpolation and Boltzmann transport (10 atoms, 5 bands, 3,969 irreducible k-points): 74 s on 32 vCPUs (Intel Xeon).", "Together these used 3.1 vCPU-hours."]}}